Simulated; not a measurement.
{"formula": "YIrF6", "space_group": "R-3", "property": "band gap under pressure", "method": {"name": "r²SCAN, from cells of slightly less and more volume with the shape and atoms relaxed, at 0 K", "program": "dft", "known_error": "In our tests of r²SCAN on nine mostly stiff crystals without moments, the gap's dE/d ln V was on average 1.0 eV from the measured one and its dE/dP 7 meV per GPa, though a soft crystal's error per GPa can be many times that."}, "notes": ["The slopes leave out spin–orbit coupling, which can change them.", "The remaining notes are on the crystal's structure and ground state.", "In our tests on compounds of Rh, Ir, Pd, Pt or Au with oxygen or a halogen, the gap in r²SCAN was typically 30 to 50% narrower than HSE06's, which may itself be too wide.", "With spin–orbit coupling a gap in r²SCAN is usually too narrow, so it needn't be nearer the real one than the gap without."], "caution": "Some of these results are doubtful; see the notes after them.", "values": {"gap_slope_with_pressure_meV_per_GPa": 8.2, "gap_slope_with_log_volume_eV": -0.1, "least_direct_gap_slope_with_log_volume_eV": -0.72, "hydrostatic_bulk_modulus_GPa": 12.3}, "structure": {"cell": {"a": 5.279, "c": 14.838}, "sites": [["Y", "3a", 0, 0, 0], ["Ir", "3b", 0, 0, 0.5], ["F", "18f", 0.0193, 0.3719, 0.2474]], "relaxed_in": "r²SCAN", "starting_structure": "a calculated one from the Alexandria database"}, "ground_state": {"method": "r²SCAN", "program": "dft", "energy_above_hull_meV_per_atom": 73, "band_gap_eV": 2.85, "band_gap_with_spin_orbit_eV": 2.49, "magnetic_order": "none"}, "notes_on_the_results": {"notes": ["With 2% less and more volume (steps of 0.02 in ln V), and the shape and atoms relaxed, the pressure changes by +0.30 and −0.19 GPa, which is a bulk modulus of 12.3 GPa. Each 1% of volume changes a by 0.59% and c by −0.19%.", "The r²SCAN gap changes by +3 meV when squeezed and by −1 meV when stretched, so dE/d ln V is −0.10 eV and dE/dP is 8.2 meV per GPa. The two sides differ, so that slope is rough.", "The least direct gap changes by +14 meV when squeezed and by −15 meV when stretched, so its dE/d ln V is −0.72 eV and its dE/dP is 58.6 meV per GPa.", "A slope of under 1 eV in the volume is within the method's error, so even its sign is unsure."]}, "run_times": {"this_property": ["r²SCAN relaxation in a fixed cell, 5 runs (8 atoms, 7×7×7 k-mesh): from 3 s (1 step) to 11 s (5 steps) on 16 vCPUs (AMD EPYC), summing to 36 s.", "r²SCAN single point with band energies, 3 runs (8 atoms, 98 k-points, bands at 52 k-points): 7 to 8 s each on 4 vCPUs (AMD EPYC), summing to 22 s.", "Together these used 11 vCPU-minutes."]}}